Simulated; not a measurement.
{"formula": "MgSb2O4", "space_group": "P4_2/mbc", "property": "point defect", "of": {"defect": "Li on Mg's site"}, "method": {"name": "DD-RSH-CAM supercell at one k-point, with the atoms held where r²SCAN left them after a search in PBEsol, and corrected for its size", "program": "VASP 6.6.1, with our DFT code for the band gap and the permittivities, and pydefect 0.10.1 for the correction", "known_error": "Four deep acceptors' levels were 0.4 to 1.2 eV deeper than measured."}, "notes": ["Charges from +1 to −1 were calculated, in a supercell of 56 atoms whose images lie 10.4 Å apart. There, at one mean-value k-point, away from Γ, VASP relaxed eight defect structures with PBEsol, and then, with r²SCAN, the best at each charge that the defect held. A relaxation stops, often at its first step in the second functional, once it is predicted to gain under 4 meV more in the first or 8 meV in the second, and that gain is counted. One that runs out of steps may have up to 50 meV left. The size correction (after Kumagai and Oba) uses a static permittivity of 8.3 to 10.5 by axis.", "Only the nearest neighbours are listed, so longer bonds may be left out.", "In our tests on nine oxides of Zn, Cd or main-group metals, DD-RSH-CAM's gap was always wider than the measured one, by 0.7 eV on average. So this gap may be too wide, and levels may lie nearer one edge or both than is given.", "The remaining notes are on the crystal's structure and ground state.", "The gap in r²SCAN is typically 20 to 30% too narrow, by our tests."], "caution": "Some of these results are doubtful; see the notes after them.", "values": {"host_band_gap_eV": 4.26, "stable_charges": [0, -1], "further_charges_may_be_stable": true, "transition_levels": [{"charges": "0/-1", "above_valence_band_eV": 1.08, "below_conduction_band_eV": 3.18}]}, "structure": {"cell": {"a": 8.506, "c": 5.957}, "sites": [["Mg", "4d", 0, 0.5, 0.25], ["Sb", "8h", 0.1651, 0.1751, 0], ["O", "8g", 0.1773, 0.6773, 0.25], ["O", "8h", 0.1341, 0.4002, 0]], "relaxed_in": "r²SCAN", "starting_structure": "a calculated one from the Materials Project"}, "ground_state": {"method": "r²SCAN", "program": "our DFT code", "energy_above_hull_meV_per_atom": 0, "magnetic_order": "none"}, "notes_on_the_results": {"notes": ["VASP then ran DD-RSH-CAM on three of the defect's structures and on the perfect cell, with the atoms held. Those are the states that were stable in r²SCAN or might become so, and the hybrid hasn't tested any other charge. The valence-band top is the perfect cell's highest level, moved by r²SCAN's step from its k-point to the true top, and the gap of 4.3 eV is DD-RSH-CAM's by our DFT code. These values leave out spin–orbit coupling, which narrows the ground state's gap by 0.02 eV. DD-RSH-CAM's share of exact exchange falls from 100% at short range to 24% at long range, which is the inverse of the crystal's electronic permittivity, and is half way between at 0.4 Å.", "As the Fermi level rises through the gap, the defect's charge goes from 0 to −1. (0/−1) lies 1.08 eV above the valence-band top and 3.18 eV below the conduction-band bottom. No positive state was found to be stable in the gap (but no starting structure put a second hole into the first one's distortion).", "Counting from the valence-band top, the study from r²SCAN's energies, in HSE06's gap of 3.4 eV, has (0/−1) at 0.77 eV. That puts (0/−1) 2.65 eV below HSE06's conduction-band bottom. That study's energy at a charge of 0 isn't plain r²SCAN's, whose self-interaction tends to spread a carrier. The trapped hole's energy is taken from its orbital, as calculated in the same structure without that carrier.", "At a charge of −1, it has 6 O at 2.12 to 2.16 Å, where Mg had 6 O at 2.06 to 2.13 Å. At a charge of 0, with one unpaired electron and 76% of the atoms' spin on two O and one Sb, it has 6 O at 2.02 to 2.35 Å, where Mg had 6 O at 2.06 to 2.13 Å.", "At a charge of +1, DD-RSH-CAM leaves a force of 1.9 eV/Å, net of any in the perfect cell, on an atom of a localised state that misses being stable by 0.45 eV, so that state might gain up to some tenths of an eV by relaxing. With self-interaction taken out, the study in r²SCAN traps a hole 0.77 eV from the valence-band top, at a charge of 0. Methods can differ by half an eV or more on such a carrier, even on one structure."]}, "run_times": {"this_property": ["Our DFT code, r²SCAN DFPT permittivity and Born charges with their ground state (28 atoms, 54 k-points, further k-points of its own for the field's response): 85 s on 4 vCPUs (Intel Xeon 6975P-C).", "Our DFT code, RPA@r²SCAN dielectric matrix at one q-point with its ground state (28 atoms, 2 k-points, 1,798 empty bands, 150 eV screening cutoff): 65 s on 16 vCPUs (AMD EPYC).", "Our DFT code, DD-RSH-CAM single point (28 atoms, 36 k-points): 2.4 min on 16 vCPUs (AMD EPYC).", "Our DFT code, r²SCAN single point (28 atoms, 24 k-points): 15 s on 4 vCPUs (Intel Xeon Platinum 8175M).", "Our DFT code, HSE06 single point (28 atoms, 36 k-points): 1.9 min on 16 vCPUs (AMD EPYC).", "Our DFT code, r²SCAN single point with band energies (28 atoms, 54 k-points, bands at 4 k-points): 14 s on 4 vCPUs (Intel Xeon 6975P-C).", "Our DFT code, r²SCAN DFPT Γ-point phonons, permittivity and Born charges with their ground state (28 atoms, 54 k-points, further k-points of its own for the field's response): 5.7 min on 4 vCPUs (AMD EPYC 9R45).", "pydefect, finite-size charge corrections, 13 runs: 2 to 3 s each on 4 vCPUs, summing to 28 s.", "Its runs, timed or not, include those on the perfect crystal, and the semilocal search for the defect's structures."]}}